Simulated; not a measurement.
{"material": "amorphous As₁₅Te₈₅", "family": "infrared chalcogenide glasses", "design": {"base": "Te", "second": "As", "second_percent": 15, "third": null, "third_percent": 0, "fourth": null, "fourth_percent": 0}, "nominal_atomic_percent": {"As": 15.0, "Te": 85.0}, "method": "One cell of this glass, which learned potentials quenched from the melt and DFT then relaxed. One cell's values scatter about the glass's. The melts were cooled under a load, which was chosen to bring six trial glasses near their measured densities. So fast a quench leaves more disorder than a real glass has, and the composition may really crystallise or unmix. VASP then calculated the cells in r²SCAN+rVV10 at one k-point, without spin. A cell counts as relaxed if no force is over 0.15 eV/Å. A learned potential proposes how the ions follow a strain or a field, and directions in which it slides are pinned. That can leave one cell's modulus a fifth too high. The moduli are Voigt's averages, an upper bound. Neighbours are counted within 0.4 Å of the sum of their covalent radii but not across four-membered rings, and their means are over the atoms. The mean bond length averages each kind of bond's median. The formation energy is from the elements' crystals and molecules, whose runs had their own cutoff and k-meshes, with no correction. The electrons' responses are plain r²SCAN's. The spectrum is of independent electrons on a finer mesh, with the empty bands raised by HSE06's shift. Tauc's line is fitted where α is 100,000 to 400,000 per cm. The index is at 1550 nm, from that spectrum alone. The index leaves out the defects' absorption, below the Tauc gap or under 0.25 eV in r²SCAN. A nearly gapless cell's index can be a fifth from the others'.", "check_against_measurements": {"summary": "Against measurements on chalcogenide films and glasses, this method's mean error, and its root-mean-square error in a change, were: density 3% low and 4% (32 cases, and 1 with no value); Young's modulus 14% low and 20% (32 cases); index 7% high and 11% (18 cases); dielectric constant κ 4% high and 24% (8 cases, and 2 with no value); Tauc gap 22% low and 29% (27 cases). Over amorphous materials of all sorts, they were 1% high and 2% for 50 bond lengths, and 1% high and 13% for 53 coordination numbers. Between like materials the Tauc gap did no better than predicting no change. There were too few cases to judge dielectric constant κ. No formation energy or thermal conductivity was compared.", "properties": {"density": {"bar": "met", "least_change_taken_as_resolved": "10%"}, "Young's modulus": {"bar": "missed, with an error in a change of 20%, against a bar of 13% and 44% for predicting no change", "least_change_taken_as_resolved": "22%"}, "refractive index": {"bar": "missed, with an error in a change of 11%, against a bar of 3.5% and 22% for predicting no change", "least_change_taken_as_resolved": "13%"}, "mean bond length": {"bar": "missed, with an error in a change of 2.7% among films, against a bar of 2% and 22% for predicting no change", "least_change_taken_as_resolved": "4%"}, "mean coordination number": {"bar": "missed, with an error in a change of 13% (15% among films), against a bar of 10% and 69% for predicting no change", "least_change_taken_as_resolved": "17%"}}, "failed": {"Tauc gap, between like materials": "an error in a change of 29%, against a bar of 9% and 24% for predicting no change"}}, "atoms_in_the_cell": {"As": 16, "Te": 87}, "density_g_per_cm3": 5.613, "youngs_modulus_gpa": 17.642, "mean_coordination": 2.33, "mean_bond_length_angstrom": 2.781, "formation_energy_ev_per_atom": 0.13, "bulk_modulus_gpa": 15.029, "shear_modulus_gpa": 6.763, "failures": [], "structure_from_the_learned_potential": {"cubic_cell_side_angstrom": 15.174, "positions_angstrom": {"As": [[7.179, 9.763, 14.608], [2.655, 8.319, 8.922], [14.478, 13.922, 10.028], [3.306, 2.767, 3.474], [6.666, 0.135, 11.179], [9.646, 1.508, 10.226], [10.319, 15.017, 2.329], [6.842, 6.201, 12.878], [5.752, 8.136, 0.619], [10.196, 3.883, 0.02], [10.083, 2.508, 8.017], [8.607, 14.902, 5.737], [5.29, 10.589, 7.158], [4.087, 4.55, 7.717], [2.808, 9.839, 4.275], [12.224, 1.416, 2.476]], "Te": [[14.933, 10.562, 9.399], [11.037, 0.37, 6.722], [3.422, 7.458, 3.328], [9.808, 3.959, 2.64], [3.08, 0.809, 15.126], [1.242, 1.534, 11.879], [14.448, 3.004, 4.576], [6.257, 8.39, 4.11], [1.133, 2.399, 1.166], [8.419, 2.043, 14.423], [11.775, 12.01, 6.243], [0.619, 9.694, 5.769], [13.298, 12.931, 3.986], [9.868, 14.16, 9.511], [2.922, 11.44, 7.919], [14.124, 14.878, 1.782], [4.633, 14.551, 12.654], [13.677, 6.151, 4.871], [12.684, 10.949, 11.333], [11.196, 5.512, 6.194], [8.402, 13.4, 11.785], [6.873, 10.83, 9.29], [5.175, 2.622, 5.378], [13.568, 1.09, 9.178], [0.756, 6.55, 2.535], [8.858, 4.568, 12.077], [4.243, 7.997, 13.676], [5.339, 13.229, 4.753], [14.703, 0.482, 5.911], [7.783, 7.993, 7.957], [1.13, 9.38, 12.092], [0.238, 8.63, 0.799], [12.523, 10.878, 2.2], [4.254, 2.692, 11.094], [14.471, 12.731, 7.631], [3.488, 12.319, 10.553], [12.358, 6.952, 11.856], [0.932, 7.286, 7.117], [2.809, 5.476, 13.85], [10.276, 7.859, 3.846], [7.991, 5.286, 7.163], [12.818, 8.869, 4.75], [10.661, 11.185, 13.512], [8.212, 12.471, 6.825], [0.447, 3.627, 13.951], [5.133, 3.744, 13.561], [5.629, 14.437, 8.891], [4.699, 8.004, 7.247], [10.63, 10.862, 9.389], [9.424, 11.302, 4.677], [5.943, 12.428, 14.072], [1.694, 4.281, 4.941], [0.165, 7.101, 13.412], [12.057, 4.233, 8.576], [11.969, 1.15, 11.506], [5.124, 10.041, 11.273], [3.416, 11.394, 0.648], [1.598, 13.391, 14.49], [12.453, 3.886, 12.076], [3.676, 15.163, 6.152], [2.542, 2.515, 8.313], [9.856, 14.89, 14.862], [11.549, 6.483, 1.822], [2.967, 5.864, 9.944], [9.873, 6.653, 10.491], [0.434, 4.668, 9.314], [8.276, 8.633, 12.488], [4.738, 4.473, 2.108], [11.142, 8.617, 15.007], [14.654, 15.052, 13.181], [14.836, 11.172, 13.691], [6.45, 5.045, 4.36], [1.592, 14.731, 4.299], [8.452, 1.52, 3.088], [13.975, 7.112, 9.515], [12.456, 2.575, 0.105], [10.737, 8.431, 7.975], [1.747, 14.786, 9.66], [12.38, 12.788, 0.01], [7.371, 6.066, 0.264], [6.786, 14.161, 0.979], [7.278, 1.154, 7.55], [6.172, 4.169, 9.334], [1.298, 10.993, 2.457], [4.44, 14.657, 2.424], [9.027, 9.954, 1.267], [6.527, 10.909, 2.947]]}}, "structure_relaxed_by_dft": {"cubic_cell_side_angstrom": 15.381, "positions_angstrom": {"As": [[7.327, 9.845, 15.045], [2.843, 8.503, 8.906], [14.685, 14.21, 10.152], [3.461, 3.17, 3.476], [6.753, 15.26, 11.282], [9.678, 1.291, 10.688], [10.513, 15.09, 2.419], [6.718, 5.77, 12.758], [5.882, 7.972, 0.397], [10.682, 3.782, 0.161], [9.874, 2.607, 8.574], [8.627, 15.189, 5.959], [5.205, 10.752, 6.899], [4.262, 4.586, 7.532], [2.659, 9.952, 4.467], [12.388, 1.328, 2.86]], "Te": [[14.316, 10.673, 9.04], [10.923, 0.751, 6.979], [3.1, 7.776, 3.028], [9.973, 3.864, 2.722], [3.174, 0.815, 15.281], [1.429, 1.476, 12.143], [14.887, 3.18, 4.675], [6.24, 9.088, 3.798], [1.203, 2.345, 1.2], [8.871, 2.054, 14.628], [11.668, 12.778, 5.671], [0.369, 9.819, 5.777], [13.962, 12.739, 3.943], [9.995, 14.246, 9.69], [2.916, 11.546, 7.907], [14.367, 14.988, 2.277], [4.702, 14.529, 12.811], [13.732, 6.175, 5.398], [12.699, 11.072, 11.281], [11.229, 5.513, 6.609], [8.534, 13.406, 11.982], [6.896, 10.989, 8.992], [5.543, 3.268, 5.166], [13.729, 1.195, 9.521], [0.515, 6.883, 2.442], [9.147, 4.433, 12.252], [4.547, 7.905, 13.545], [5.237, 13.4, 4.844], [15.169, 0.931, 6.294], [7.817, 8.124, 7.945], [1.403, 9.517, 12.109], [15.126, 8.716, 0.544], [12.693, 10.702, 2.087], [4.39, 2.635, 10.951], [14.305, 13.125, 7.742], [3.588, 12.306, 10.59], [12.631, 6.963, 12.338], [0.878, 7.539, 7.284], [2.876, 5.586, 13.901], [10.363, 7.497, 4.109], [7.998, 5.423, 6.996], [12.727, 8.805, 4.997], [10.631, 11.149, 13.911], [8.852, 12.648, 6.904], [0.583, 3.593, 14.191], [5.325, 3.647, 13.499], [5.586, 14.487, 9.037], [4.767, 8.09, 7.118], [10.163, 10.578, 10.063], [9.396, 11.593, 4.337], [6.241, 12.738, 14.353], [1.827, 4.675, 4.977], [0.416, 7.266, 13.569], [11.915, 4.262, 9.095], [12.095, 1.13, 11.822], [5.312, 10.074, 11.088], [3.844, 11.398, 0.956], [1.541, 13.42, 14.59], [12.54, 3.868, 12.471], [4.079, 0.592, 6.141], [2.933, 2.405, 8.277], [10.226, 15.026, 15.159], [11.787, 6.414, 2.01], [3.135, 5.973, 9.927], [9.985, 6.79, 11.024], [0.497, 4.942, 9.735], [8.594, 8.982, 12.855], [4.749, 4.776, 1.865], [11.264, 8.721, 0.181], [15.025, 15.154, 13.452], [15.167, 11.305, 13.451], [6.46, 5.709, 3.965], [1.745, 14.933, 4.957], [8.611, 1.409, 3.055], [14.098, 7.088, 9.897], [12.884, 2.403, 0.49], [10.757, 8.556, 8.24], [1.824, 14.927, 9.845], [12.507, 12.696, 0.061], [7.65, 6.05, 15.192], [6.908, 14.777, 0.904], [7.104, 1.104, 7.741], [6.313, 4.292, 9.2], [1.744, 11.659, 2.677], [4.497, 15.142, 2.277], [8.852, 9.147, 1.726], [6.213, 11.673, 2.782]]}}, "run_times": ["melt and quench on a learned NEP in LAMMPS, and an anneal on PET-MAD-S 1.6, 6 runs (97 to 104 atoms): 638 to 865 s each on 4 vCPUs (Intel Xeon).", "r²SCAN+rVV10 relaxation in VASP, 6 runs (97 to 104 atoms): 1,815 to 4,637 s each on 16 vCPUs (AMD EPYC).", "r²SCAN response to a field in VASP, with no result, 3 runs: 98 to 213 s each on 16 vCPUs (AMD EPYC, Intel Xeon).", "r²SCAN+rVV10 elastic constants in VASP, 6 runs (97 to 104 atoms): 1,263 to 3,116 s each on 16 vCPUs (AMD EPYC).", "HSE06 levels in VASP, 4 runs (97 to 104 atoms): 222 to 447 s each on 16 vCPUs (AMD EPYC, Intel Xeon).", "r²SCAN optical spectrum in VASP, 4 runs (97 to 104 atoms): 512 to 882 s each on 16 vCPUs (AMD EPYC, Intel Xeon).", "r²SCAN response to a field in VASP (97 atoms): 7,811 s on 16 vCPUs (AMD EPYC).", "r²SCAN+rVV10 force constants in VASP (97 atoms): 517 s on 16 vCPUs (AMD EPYC)."]}